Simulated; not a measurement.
{"formula": "Ti3Pt4Sb4", "space_group": "I-42m", "property": "Bader charges", "method": {"name": "r²SCAN, with Bader's analysis of the density", "program": "our DFT code", "known_error": "In our tests on over 100 crystals, our DFT code's and VASP's mean charges of an element differed by 0.01 e in the median, and by about 0.3 e at most, in perchlorates, where our DFT code's match a calculation with all the electrons."}, "notes": ["Sites are numbered by element in the order of the structure's list, and are given only where an element's atoms differ by 0.05 e or more.", "A Bader charge is not an oxidation state: in a salt it's usually smaller, and in an alloy it also counts how the atoms share the space.", "Our own script averages the atoms' charges, and gives any maximum of the density on a bond between two like atoms of a non-metal or metalloid to those atoms.", "The values leave out spin–orbit coupling."], "caution": "The crystal's structure or ground state is in some doubt; see the notes after the results.", "values": {"mean_charges_e": {"Ti": 1.55, "Pt": -1.43, "Sb": 0.27}, "charges_of_unlike_sites_e": {"Sb1": 0.16, "Sb2": 0.37}, "mean_basin_volumes_Å3": {"Ti": 10.7, "Pt": 25.8, "Sb": 24.8}}, "structure": {"cell": {"a": 6.207, "c": 12.18}, "sites": [["Ti", "2a", 0, 0, 0], ["Ti", "4d", 0, 0.5, 0.25], ["Pt", "8i", 0.2319, 0.2319, 0.1309], ["Sb", "4c", 0, 0.5, 0], ["Sb", "4e", 0, 0, 0.2684]], "relaxed_in": "r²SCAN", "starting_structure": "a calculated one from the Open Quantum Materials Database"}, "ground_state": {"method": "r²SCAN", "program": "our DFT code", "energy_above_hull_meV_per_atom": 0, "magnetic_order": "none"}, "notes_on_the_results": {"notes": ["The remaining notes are on the crystal's structure and ground state.", "Without spin–orbit coupling, a narrow gap in r²SCAN of a compound of Sb, Te, Hg or Tl can be too wide as well as too narrow."]}, "run_times": {"this_property": ["Our DFT code, r²SCAN single point with Bader charges (11 atoms, 200 k-points): 40 s on 4 vCPUs (AMD EPYC)."]}}